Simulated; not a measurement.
{"formula": "Ba3AuO", "space_group": "C2/m", "property": "plasma frequency and Fermi velocity", "method": {"name": "r²SCAN+rVV10", "program": "The DFT code and BoltzTraP2 26.3.1", "known_error": "In our tests on 28 metals, its plasma frequencies missed the measured ones by 13% in the median and were mostly too high, most of all in the magnets Fe and FeSn, at 1.7 and 2.6 times the measured."}, "notes": ["BoltzTraP2 interpolated the bands from 455 irreducible k-points. The sums over the Fermi surface are at 300 K, without spin–orbit coupling. The plasma frequency is Drude's, unscreened. All electrons are taken to have one mean free path λ, which isn't calculated. Correlations that make electrons heavier are left out."], "values": {"plasma_frequency_eV": 1.93, "rms_fermi_velocity_1e5_m_per_s": 2.65, "resistivity_times_mean_free_path_1e-16_ohm_m2": 40.6, "lowest_plasma_frequency_eV": 1.57, "highest_plasma_frequency_eV": 2.12, "resistivity_times_mean_free_path_along_best_axis_1e-16_ohm_m2": 34.0, "resistivity_times_mean_free_path_along_worst_axis_1e-16_ohm_m2": 59.9}, "structure": {"cell": {"a": 14.302, "b": 10.666, "c": 4.648, "beta": 90.86}, "sites": [["Ba", "4i", 0.1081, 0, 0.7873], ["Ba", "8j", 0.1192, 0.3118, 0.2208], ["Au", "4i", 0.2775, 0, 0.2583], ["O", "4g", 0, 0.1642, 0]], "relaxed_in": "r²SCAN+rVV10", "starting_structure": "a calculated one from the Alexandria database"}, "ground_state": {"method": "r²SCAN+rVV10", "program": "dft", "energy_above_hull_meV_per_atom": 111, "magnetic_order": "none"}, "notes_on_the_results": {"notes": ["The plasma frequency is 2.12 eV along b, 2.05 at 25° from the normal to the ab plane and 1.57 at 7° from [10−1], with a root mean square of 1.93. On their own k-mesh, these sums have 0.72 states per eV and atom at the Fermi level.", "The resistivity times λ is 34.0 × 10⁻¹⁶ Ω m² along b, 35.9 at 21° from the normal to the ab plane and 59.9 at 3° from [10−1], with a harmonic mean of 40.6."]}, "run_times": {"this_property": ["r²SCAN+rVV10 single point with band energies, 5 runs (10 atoms, 144 k-points): from 14 s (bands at 320 k-points) to 32 s (bands at 455 k-points) on 16 vCPUs, summing to 1.7 min.", "BoltzTraP2, band interpolation and Boltzmann transport, 3 runs (10 atoms, 6 bands): from 3 s (185 irreducible k-points) to 4 s (455 irreducible k-points) on 4 vCPUs (AMD EPYC), summing to 11 s.", "Together these used 28 vCPU-minutes."]}}